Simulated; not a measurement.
{"formula": "ZrP2S6", "space_group": "P4_2/m", "property": "surface energy and band edges", "of": {"face": "(1 0 0)", "termination": "P, with 2 S at 0.25 Å beneath it as cut"}, "method": {"name": "r²SCAN on a slab, with HSE06 for the band edges that are marked so", "program": "dft", "known_error": "In our tests on ten faces, ionisation energies were on average 0.4 eV off in HSE06 and 0.8 in r²SCAN, and up to 1.1 and 1.7 too low (MgO), and seven faces' affinities 0.3 and 0.4 eV off on average, and up to 0.9 and 1.2; the surface energy is untested."}, "notes": ["The band edges given are the crystal's own.", "Broken P–P bonds may be left dangling, and a face that rebonds can have a far lower energy and other band edges.", "The surface stress is rough: in our test on one face of a metal, it went from 0.8 to 1.9 N/m with the mesh and the thickness.", "The cut breaks 1.5 P–P (2.26 Å) bonds per nm², for the two new faces together.", "The slab is bare and stoichiometric. A learned potential (PET-OMat) chose its cut and starting positions, from which r²SCAN relaxed it, with its middle held. A reconstruction may have been missed.", "The remaining notes are on the crystal's structure and ground state.", "The gap in r²SCAN is typically 20 to 30% too narrow, by our tests."], "caution": "Some of these results are doubtful; see the notes after them.", "values": {"surface_energy_J_per_m2": 0.29, "ionisation_energy_eV": 6.31, "electron_affinity_eV": 4.41, "ionisation_energy_hse06_eV": 6.68, "electron_affinity_hse06_eV": 4.17, "work_function_eV": 5.61, "gap_at_face_eV": 0.0, "tensile_surface_stress_averaged_over_directions_N_per_m": 0.1, "outer_atoms_move_out_from_slab_middle_A": {"P": 0.0}}, "structure": {"cell": {"a": 6.8, "c": 9.548}, "sites": [["Zr", "2e", 0, 0, 0.25], ["P", "4j", 0.0554, 0.3431, 0], ["S", "4j", 0.1807, 0.8405, 0], ["S", "8k", 0.207, 0.3066, 0.1791]], "relaxed_in": "r²SCAN", "starting_structure": "a calculated one from the Materials Project", "slab": {"atoms": 54, "thickness_A": 20.4, "surface_cell": {"a": 6.8, "b": 9.55, "gamma": 90.0}}}, "ground_state": {"method": "r²SCAN", "program": "dft", "energy_above_hull_meV_per_atom": 0, "magnetic_order": "none"}, "notes_on_the_results": {"notes": ["The face has states of its own at the Fermi level. Moments or a larger reconstruction could open a gap and lower the energy.", "HSE06 was run on a mesh that is coarse for a slab with no gap, so its band edges are less sure."]}, "run_times": {"this_property": ["The learned potential PET-OMat, first guess at the structure, which DFT may not use (18 atoms): 11 s on 4 vCPUs (AMD EPYC).", "The learned potential PET-OMat, screening and relaxations of candidate slabs, 3 runs (at most 128 atoms): from 77 s (1 face) to 9.4 min (14 faces) on 16 vCPUs (AMD EPYC), summing to 12 min.", "r²SCAN relaxation in a fixed cell, 8 runs (cell with vacuum): from 22 s (36 atoms, 6 k-points, 7 steps) to 3.1 min (108 atoms, 12 k-points, 7 steps) on 16 vCPUs (AMD EPYC), summing to 8.4 min.", "r²SCAN single point, 11 runs: from 10 s (36 atoms, 9 k-points, cell with vacuum) to 2.3 min (108 atoms, 24 k-points, cell with vacuum) on 16 vCPUs (AMD EPYC), summing to 8.5 min.", "r²SCAN single point (18 atoms, 30 k-points): 12 s on 4 vCPUs (AMD EPYC).", "HSE06 single point with band energies (18 atoms, 32 k-points, bands at 2 k-points): 41 s on 16 vCPUs (AMD EPYC).", "r²SCAN single point with band energies, 2 runs (18 atoms, bands at 1 k-point): 9 s (3×3×3 k-mesh) and 10 s (32 k-points) on 4 vCPUs (AMD EPYC).", "r²SCAN single point with band energies (54 atoms, 6 k-points, bands at 17 k-points, cell with vacuum): 37 s on 16 vCPUs (AMD EPYC).", "HSE06 single point, 2 runs (36 atoms, cell with vacuum): 7.8 min (9 k-points) and 11 min (4 k-points) on 16 vCPUs (AMD EPYC).", "HSE06 single point (72 atoms, 3 k-points, cell with vacuum): 35 min on 32 vCPUs (AMD EPYC).", "Together these used 32 vCPU-hours.", "These runs were for 3 cuts of its faces together."]}}